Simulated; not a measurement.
{"formula": "HfTi2Te6", "space_group": "P-31m", "property": "surface energy and work function", "of": {"face": "(0 0 0 1)", "termination": "3 Te, with HfTi2 at 1.71 Å beneath it as cut"}, "method": {"name": "r²SCAN+rVV10 on a slab", "program": "dft", "known_error": "In our r²SCAN tests, work functions were 0.2 eV too low on average and up to 0.7 (37 faces of 16 crystals), and five elements' mean surface energies within 21% of measurement; compounds' are untested."}, "notes": ["The surface stress is rough: in our test on one face of a metal, it went from 0.8 to 1.9 N/m with the mesh and the thickness.", "Layers, chains or molecules can stay where the learned potential left them, with forces under the limit, so the outer atoms' moves are unsure.", "The cut breaks no bond between nearest neighbours.", "The slab is bare and stoichiometric. A learned potential (PET-OMat) chose its cut and starting positions, from which r²SCAN+rVV10 relaxed it. A reconstruction may have been missed, and no other thickness was tried.", "The values leave out spin–orbit coupling."], "structure": {"cell": {"a": 6.673, "c": 6.641}, "sites": [["Hf", "1a", 0, 0, 0], ["Ti", "2c", "1/3", "2/3", 0], ["Te", "6k", 0.3418, 0, 0.2576]], "relaxed_in": "r²SCAN+rVV10", "starting_structure": "a calculated one from the Alexandria database", "slab": {"atoms": 18, "thickness_A": 13.3, "surface_cell": {"a": 6.67, "b": 6.67, "gamma": 120.0}}}, "values": {"surface_energy_J_per_m2": 0.18, "cleavage_energy_meV_per_A2": 22.6, "work_function_eV": 5.01, "tensile_surface_stress_averaged_over_directions_N_per_m": 0.1, "outer_atoms_move_out_from_slab_middle_A": {"Te": 0.04}}, "ground_state": {"method": "r²SCAN+rVV10", "program": "dft", "energy_above_hull_meV_per_atom": 10, "magnetic_order": "none"}, "run_times": {"this_property": ["The learned potential PET-OMat, first guess at the structure, which DFT may not use (9 atoms): 8 s on 4 vCPUs (AMD EPYC).", "The learned potential PET-OMat, screening and relaxations of candidate slabs (at most 112 atoms, 13 faces): 3.5 min on 16 vCPUs (AMD EPYC).", "r²SCAN+rVV10 relaxation in a fixed cell (18 atoms, 36 k-points, cell with vacuum, 5 steps): 23 s on 16 vCPUs (Intel Xeon).", "r²SCAN+rVV10 single point, 2 runs: 23 s (18 atoms, 81 k-points, cell with vacuum) and 24 s (9 atoms, 810 k-points) on 16 vCPUs (Intel Xeon).", "Together these used 76 vCPU-minutes."]}}